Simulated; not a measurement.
{"formula": "LaPdAuSn2", "space_group": "P2_1/m", "property": "Mössbauer parameters", "of": {"nucleus": "119Sn"}, "method": {"name": "r²SCAN", "program": "dft", "known_error": "In our tests its isomer shifts missed 27 measured ones by 0.12 mm/s on average, and its splittings were typically a quarter off, and too large for tin(II)."}, "notes": ["The parameters are for atoms at rest. Velocities are for the γ ray of 23.87 keV. The splitting has the sign of eQVzz, for the excited level's tabulated quadrupole moment Q of −132 mb (Stone, IAEA, INDC(NDS)-0833, 2021). A site's number counts its element's sites in the structure's order.", "The isomer shift is against CaSnO₃ or SnO₂, from the density at the nucleus by a straight line that is fitted to the measured shifts of 27 sites. How well it ranks similar crystals hasn't been tested.", "Spin–orbit coupling is left out, which can move the gradients at and beside Au and Sn. In our tests it moved some heavy elements' by next to nothing, and Bi's in Bi₂Se₃ by over half."], "structure": {"cell": {"a": 4.662, "b": 4.652, "c": 10.811, "beta": 90.6}, "sites": [["La", "2e", 0.2418, 0.25, 0.2464], ["Pd", "2e", 0.2505, 0.25, 0.6219], ["Au", "2e", 0.7748, 0.25, 0.0004], ["Sn", "2e", 0.2724, 0.25, 0.8615], ["Sn", "2e", 0.7483, 0.25, 0.5002]], "relaxed_in": "r²SCAN", "starting_structure": "a calculated one from the Open Quantum Materials Database"}, "values": {"sites": {"Sn1": {"isomer_shift_mm_per_s": 1.78, "quadrupole_splitting_mm_per_s": 0.07, "Vzz_1e21_V_per_m2": -0.87, "asymmetry": 0.02, "Vzz_axis": "at 31° to its shortest bond (to Pd)"}, "Sn2": {"isomer_shift_mm_per_s": 1.78, "quadrupole_splitting_mm_per_s": 1.01, "Vzz_1e21_V_per_m2": -12.2, "asymmetry": 0.03, "Vzz_axis": "along c"}}, "mean_isomer_shift_mm_per_s": 1.78}, "ground_state": {"method": "r²SCAN", "program": "dft", "energy_above_hull_meV_per_atom": 0, "magnetic_order": "none"}, "notes_on_the_results": {"notes": ["At Sn1, a coarser mesh of k-points changes the quadrupole splitting by 0.01 mm/s.", "By Löwdin's projections, Sn1's valence shell holds 1.47 s and 3.06 p electrons, of which the p orbital along the axis of Vzz holds 1.01 electrons, and the two across it 1.03 each on average; Sn2's valence shell holds 1.39 s and 2.80 p electrons, of which the p orbital along the axis of Vzz holds 1.07 electrons, and the two across it 0.86 each on average. These counts move charge from anions to cations, so they compare only between sites with like neighbours, and to about 0.03 electron. In our tests such counts followed large changes of a gradient, but not always those of about 10%. In a few test crystals an s electron was worth about +3.6 mm/s of shift, and a p electron −0.4."]}, "run_times": {"this_property": ["r²SCAN single point with electric field gradients, 2 runs (10 atoms): 13 s (756 k-points) and 20 s (1,690 k-points) on 16 vCPUs (AMD EPYC).", "r²SCAN single point (10 atoms, 384 k-points): 12 s on 16 vCPUs (AMD EPYC).", "Together these used 12 vCPU-minutes."]}}